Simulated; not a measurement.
{"formula": "Ti3Ni2In3", "space_group": "P-62m", "property": "a calculation that gave no result", "of": {"calculation": "magnetocrystalline anisotropy", "settings": {"functional": "r2SCAN", "self-consistent": false}}, "method": {"name": "magnetocrystalline anisotropy, for the crystal as relaxed in r²SCAN", "program": "dft"}, "caution": "The crystal's structure or ground state is in some doubt; see the notes after the results.", "structure": {"cell": {"a": 7.125, "c": 3.041}, "sites": [["Ti", "3f", 0.4165, 0, 0], ["Ni", "2d", "1/3", "2/3", 0.5], ["In", "3g", 0.7584, 0, 0.5]], "relaxed_in": "r²SCAN", "starting_structure": "a calculated one from the Alexandria database"}, "ground_state": {"method": "r²SCAN", "program": "dft", "energy_above_hull_meV_per_atom": 47, "magnetic_order": "ferromagnetic", "kind_of_order_is_decided_in_this_method": false}, "notes_on_the_results": {"notes": ["The anisotropy is not settled, since the spins' response to spin–orbit coupling could not be solved.", "The remaining notes are on the crystal's structure and ground state.", "The magnetic order is undecided, since the lowest states are too close to rank with confidence. DFT often gives a metal weak moments that the real one lacks, so this one's may not be real."]}, "run_times": {"this_calculation": ["r²SCAN single point with force-theorem magnetic anisotropy, stopped by an error (8 atoms, 324 k-points, spin-polarised): 22 s on 16 vCPUs (AMD EPYC)."]}}